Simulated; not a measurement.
{"formula": "Ag3MgF6", "space_group": "P2_1/c", "property": "phonon spectrum", "method": {"name": "harmonic phonons by finite displacements in r²SCAN", "program": "Our DFT code for the forces and phonopy 4.13 for the interpolation, with our own scripts for the force constants and sums", "known_error": "In our tests of r²SCAN, 11 of 136 crystals with a measured structure had an imaginary mode, and in 7 crystals whose lowest mode was at 20i to 73i cm⁻¹, VASP's lay within 9 cm⁻¹ of it."}, "notes": ["The LO–TO splitting is from Born charges and ε∞ found by perturbation theory in our DFT code with PBEsol+U, on the crystal as relaxed in PBEsol+U, with a U of 5 eV on Ag, so the longitudinal modes and the highest frequency are less sure than the rest.", "The optical frequencies at Γ are without the shift of the longitudinal modes.", "The zone's boundary is listed only where a wave doubles the cell.", "A negative frequency is an imaginary one.", "Wavevectors q are in the reciprocal axes of the conventional cell.", "The remaining notes are on the crystal's structure and ground state.", "r²SCAN can choose the wrong magnetic order, or give one to a crystal that really has none."], "caution": "Some of these results are doubtful; see the notes after them.", "structure": {"cell": {"a": 5.428, "b": 5.624, "c": 10.036, "beta": 119.5}, "sites": [["Ag", "2a", 0, 0, 0], ["Ag", "4e", 0.2674, 0.0531, 0.7569], ["Mg", "2d", 0.5, 0, 0.5], ["F", "4e", 0.1897, 0.0346, 0.2897], ["F", "4e", 0.2644, 0.697, 0.0611], ["F", "4e", 0.3717, 0.2076, 0.0625]], "relaxed_in": "r²SCAN", "starting_structure": "a calculated one from the Alexandria database"}, "values": {"has_imaginary_modes": null, "highest_frequency_cm-1": 513, "optical_frequencies_at_gamma_cm-1": [43, 51, 61, 66, 67, 70, 72, 79, 80, 83, 88, 94, 97, 99, 100, 104, 107, 115, 120, 125, 138, 145, 154, 161, 166, 167, 174, 178, 206, 217, 220, 223, 227, 240, 250, 259, 260, 264, 271, 274, 275, 313, 314, 318, 330, 336, 337, 341, 353, 428, 429, 439, 442, 445, 447, 461, 468], "highest_longitudinal_frequency_at_gamma_cm-1": 513, "frequencies_at_zone_boundary_cm-1": {"q = (1/2, 0, 0)": [-2, 36, 44, 50, 53, 57, 60, 63, 63, 68, 69, 76, 95, 96, 103, 104, 114, 114, 123, 128, 130, 136, 138, 139, 141, 150, 153, 162, 169, 184, 184, 198, 199, 208, 215, 231, 236, 241, 260, 263, 266, 269, 272, 280, 291, 297, 324, 333, 337, 347, 390, 391, 398, 399, 427, 430, 466, 468, 469, 477], "q = (0, 0, 1/2)": [26, 26, 35, 35, 60, 60, 65, 65, 76, 76, 81, 81, 85, 85, 90, 90, 99, 99, 107, 107, 119, 119, 141, 141, 151, 151, 162, 162, 173, 173, 188, 188, 219, 219, 229, 229, 247, 247, 258, 258, 267, 267, 274, 274, 314, 314, 325, 325, 334, 334, 349, 349, 429, 429, 440, 440, 448, 448, 476, 476], "q = (0, 1/2, 1/2)": [33, 33, 47, 47, 57, 57, 60, 60, 65, 65, 72, 72, 94, 94, 108, 108, 114, 114, 126, 126, 129, 129, 136, 136, 156, 156, 166, 166, 183, 183, 190, 190, 207, 207, 234, 234, 237, 237, 260, 260, 260, 260, 269, 269, 308, 308, 320, 320, 336, 336, 395, 395, 403, 403, 425, 425, 469, 469, 473, 473], "q = (0, 1/2, 0)": [37, 37, 47, 47, 54, 54, 59, 59, 68, 68, 78, 78, 81, 81, 112, 112, 114, 114, 121, 121, 130, 130, 135, 135, 151, 151, 169, 169, 182, 182, 197, 197, 205, 205, 233, 233, 240, 240, 254, 254, 264, 264, 269, 269, 311, 311, 316, 316, 339, 339, 396, 396, 403, 403, 429, 429, 465, 465, 471, 471], "q = (1/2, 0, 1/2)": [37, 37, 43, 43, 49, 49, 61, 61, 68, 68, 79, 79, 83, 83, 105, 105, 115, 115, 125, 125, 129, 129, 139, 139, 148, 148, 157, 157, 174, 174, 194, 194, 204, 204, 220, 220, 242, 242, 263, 263, 264, 264, 277, 277, 295, 295, 336, 336, 337, 337, 390, 390, 399, 399, 430, 430, 464, 464, 473, 473], "q = (1/2, 1/2, 0)": [42, 42, 44, 44, 53, 53, 59, 59, 66, 66, 70, 70, 90, 90, 98, 98, 108, 108, 116, 116, 121, 121, 135, 135, 152, 152, 169, 169, 171, 171, 198, 198, 211, 211, 227, 227, 244, 244, 254, 254, 268, 268, 270, 270, 310, 310, 347, 347, 355, 355, 360, 360, 426, 426, 430, 430, 443, 443, 467, 467], "q = (1/2, 1/2, 1/2)": [42, 42, 46, 46, 51, 51, 56, 56, 68, 68, 78, 78, 80, 80, 94, 94, 107, 107, 115, 115, 122, 122, 135, 135, 154, 154, 169, 169, 170, 170, 199, 199, 216, 216, 223, 223, 240, 240, 251, 251, 272, 272, 274, 274, 310, 310, 342, 342, 360, 360, 363, 363, 426, 426, 429, 429, 443, 443, 465, 465]}, "dispersion_cm-1": {"(ζ, 0, 0)": {"ζ = 0": [0, 0, 0, 43, 51, 61, 66, 68, 70, 72, 79, 80, 83, 88, 94, 97, 99, 100, 104, 110, 115, 123, 125, 138, 145, 158, 161, 167, 167, 174, 178, 208, 217, 220, 227, 233, 240, 250, 259, 264, 271, 272, 275, 282, 313, 314, 318, 330, 336, 337, 349, 353, 429, 430, 439, 442, 447, 458, 468, 511], "ζ = 1/4*": [28, 31, 38, 44, 54, 57, 62, 65, 69, 73, 76, 80, 89, 92, 95, 96, 104, 107, 109, 118, 119, 122, 137, 141, 146, 152, 160, 162, 173, 176, 183, 196, 218, 223, 225, 233, 239, 245, 256, 262, 268, 272, 274, 277, 302, 306, 319, 333, 340, 354, 358, 362, 419, 421, 425, 434, 460, 464, 468, 493], "ζ = 1/2": [-2, 36, 44, 50, 53, 57, 60, 63, 63, 68, 69, 76, 95, 96, 103, 104, 114, 114, 123, 128, 130, 136, 138, 139, 141, 150, 153, 162, 169, 184, 184, 198, 199, 208, 215, 231, 236, 241, 260, 263, 266, 269, 272, 280, 291, 297, 324, 333, 337, 347, 390, 391, 398, 399, 427, 430, 466, 468, 469, 477]}, "(0, ζ, 0)": {"ζ = 0": [0, 0, 0, 44, 51, 61, 66, 67, 70, 73, 79, 80, 83, 88, 94, 97, 99, 100, 104, 107, 115, 120, 125, 139, 148, 154, 166, 167, 171, 174, 188, 206, 217, 221, 223, 227, 240, 259, 260, 264, 265, 273, 275, 281, 313, 314, 318, 336, 337, 340, 341, 354, 428, 439, 442, 442, 445, 461, 466, 507], "ζ = 1/4*": [26, 31, 35, 47, 57, 57, 58, 65, 67, 68, 79, 80, 83, 86, 92, 100, 101, 108, 114, 116, 122, 126, 129, 141, 148, 148, 165, 169, 184, 186, 189, 204, 208, 211, 228, 233, 240, 253, 255, 262, 262, 268, 269, 273, 309, 319, 320, 324, 334, 345, 360, 365, 419, 430, 430, 442, 460, 463, 465, 492], "ζ = 1/2": [37, 37, 47, 47, 54, 54, 59, 59, 68, 68, 78, 78, 81, 81, 112, 112, 114, 114, 121, 121, 130, 130, 135, 135, 151, 151, 169, 169, 182, 182, 197, 197, 205, 205, 233, 233, 240, 240, 254, 254, 264, 264, 269, 269, 311, 311, 316, 316, 339, 339, 396, 396, 403, 403, 429, 429, 465, 465, 471, 471]}, "(0, 0, ζ)": {"ζ = 0": [0, 0, 0, 43, 51, 61, 66, 70, 71, 72, 79, 80, 83, 89, 94, 97, 99, 100, 104, 107, 115, 125, 138, 145, 150, 161, 165, 167, 173, 174, 178, 213, 217, 220, 223, 227, 240, 250, 259, 261, 264, 271, 275, 276, 313, 314, 318, 330, 337, 338, 353, 353, 429, 429, 439, 442, 447, 448, 468, 507], "ζ = 1/4*": [14, 18, 32, 37, 46, 62, 65, 72, 72, 73, 78, 82, 85, 88, 90, 94, 97, 100, 106, 107, 116, 123, 137, 147, 149, 160, 160, 168, 170, 176, 178, 203, 215, 222, 224, 232, 242, 249, 257, 263, 263, 270, 274, 276, 314, 314, 319, 331, 333, 337, 351, 352, 429, 429, 439, 441, 447, 448, 469, 495], "ζ = 1/2": [26, 26, 35, 35, 60, 60, 65, 65, 76, 76, 81, 81, 85, 85, 90, 90, 99, 99, 107, 107, 119, 119, 141, 141, 151, 151, 162, 162, 173, 173, 188, 188, 219, 219, 229, 229, 247, 247, 258, 258, 267, 267, 274, 274, 314, 314, 325, 325, 334, 334, 349, 349, 429, 429, 440, 440, 448, 448, 476, 476]}}, "density_of_states": {"bin_width_cm-1": 40, "percent_of_modes": [4, 16, 13, 11, 9, 8, 13, 4, 7, 3, 6, 7, 0], "percent_imaginary": 0.1}, "mean_frequency_cm-1": null, "zero_point_energy_meV_per_atom": null, "vibrational_entropy_J_per_K_mol_atoms": null, "isochoric_heat_capacity_J_per_K_mol_atoms": null}, "ground_state": {"method": "r²SCAN", "program": "our DFT code", "energy_above_hull_meV_per_atom": 28, "magnetic_order": "ferromagnetic", "kind_of_order_is_decided_in_this_method": false}, "notes_on_the_results": {"notes": ["The force constants are from frozen waves at 8 distinct wavevectors, on a superlattice that is at least 10 Å across. One more wave was calculated, where the interpolation was imaginary.", "It isn't settled whether any mode is imaginary. The lowest calculated mode is 2i cm⁻¹ at q = (1/2, 0, 0). That mode's stiffness is within the calculation's noise of zero. It has 69% of its kinetic energy on Ag and 31% on F. F moves furthest.", "The sums over the modes don't count as values, since they need every mode to be real, which is in doubt. With every imaginary mode taken as a real one of the same size, the sums over the zone give a mean frequency of 210 cm⁻¹, a zero-point energy of 39.0 meV per atom, and at 298 K an entropy of 32.0 and a heat capacity of 22.4 J/(K·mol of atoms). The lowest gap in the spectrum runs from 282 to 291 cm⁻¹.", "The forces are those of its calculated ferromagnetic order at 0 K.", "The dispersion's lines are in the reciprocal axes of the conventional cell, and run from Γ up to the wave that doubles the primitive cell. A point with * is interpolated, which is least sure for the lowest branches, and can make a real mode imaginary. At ζ = 0 the longitudinal modes have their shift for that direction. Here the interpolation may well make the lowest modes too soft.", "The remaining notes are on the crystal's structure and ground state.", "The magnetic order is undecided, since the lowest states are too close to rank with confidence.", "The gap depends on the order: in r²SCAN and on the same k-points, another state, with opposed spins and no net moment, has a gap that is 0.07 eV wider.", "Without a U, the gap in r²SCAN of a compound with moments on an open d shell can be several times too narrow."]}, "run_times": {"this_property": ["Our DFT code, r²SCAN single point, 162 runs (spin-polarised): from 36 s (20 atoms, 192 k-points) to 10 min (120 atoms, 36 k-points) on 16 vCPUs (AMD EPYC), summing to 6.8 h.", "Our DFT code, PBEsol+U single point, 4 runs (20 atoms, spin-polarised): from 11 s (24 k-points, light settings) to 18 s (36 k-points) on 4 vCPUs (AMD EPYC), summing to 56 s.", "Our DFT code, PBEsol+U single point (20 atoms, 150 k-points, spin-polarised): 17 s on 16 vCPUs (AMD EPYC).", "Our DFT code, PBEsol+U search for the lowest filling of the orbitals, 2 runs (20 atoms, 12 k-points, spin-polarised, light settings): 10 to 45 s each on 4 vCPUs (AMD EPYC).", "Our DFT code, PBEsol+U relaxation (20 atoms, 36 k-points, spin-polarised, 8 steps): 17 s on 16 vCPUs (AMD EPYC).", "Our DFT code, PBEsol+U single point with band energies, 2 runs (20 atoms, 150 k-points, spin-polarised): 17 s (bands at 21 k-points) and 25 s (bands at 66 k-points) on 16 vCPUs (AMD EPYC).", "Our DFT code, PBEsol+U DFPT permittivity and Born charges with their ground state (20 atoms, 90 k-points, further k-points of its own for the field's response, spin-polarised): 74 s on 16 vCPUs (AMD EPYC).", "phonopy, phonon spectrum and thermal properties from given force constants (20 atoms): 5 s on 4 vCPUs (AMD EPYC).", "phonopy, phonon density of states from given force constants (20 atoms): 3 s on 4 vCPUs (AMD EPYC).", "phonopy, phonon dispersion from given force constants (20 atoms): 2 s on 4 vCPUs (AMD EPYC).", "Together these used 110 vCPU-hours."]}}